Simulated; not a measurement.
{"formula": "TaW4", "space_group": "I4/m", "property": "relaxed structure and formation energy", "method": {"name": "r²SCAN", "program": "dft", "known_error": "On alloys and other crystals with few anions or none in our tests, it missed measured formation enthalpies by 0.05 eV per atom and volumes by 1.5% on average."}, "notes": ["A learned potential took the relaxation's first steps, and DFT finished it. No distortion of lower symmetry was looked for, except any that an order of spins or orbitals brings, so the crystal may be unstable against one.", "The values with spin–orbit coupling rest on a further run, with no atom moved. All the others leave it out.", "The hull is built from a list of measured and predicted phases of these elements, in the same method. Most of those were relaxed by a learned potential and then loosely by DFT, which in a few left the potential's cell as it was.", "In our tests the cohesive energies of 22 transition metals missed by 0.4 eV per atom on average, and a compound carries its elements' errors in proportion.", "The states at the Fermi level are averaged over about 0.1 eV.", "The formation energy is relative to bcc Ta and bcc W.", "Our list of phases has no other structure of this formula, so none was compared."], "values": {"formation_energy_eV_per_atom": -0.081, "energy_above_hull_meV_per_atom": 3, "cohesive_energy_eV_per_atom": 8.05, "band_gap_eV": 0.0, "states_at_fermi_level_per_eV_per_atom": 0.35, "unenhanced_sommerfeld_coefficient_mJ_per_K2_per_mol_of_atoms": 0.82, "density_g_per_cm3": 18.74, "volume_Å3_per_atom": 16.24, "magnetic_order": "none", "formation_energy_with_spin_orbit_eV_per_atom": -0.08, "band_gap_with_spin_orbit_eV": 0.0, "states_at_fermi_level_with_spin_orbit_per_eV_per_atom": 0.34, "dimensions_of_bonding": 3, "is_polar": false, "nearest_neighbours_Å": {"W–W": 2.75, "Ta–W": 2.78}, "neighbours": {"Ta": "12 W (8 at 2.78 and 4 at 3.17 Å) and 2 Ta at 3.19 Å", "W": "11 W (6 at 2.75 to 2.76 and 5 at 3.16 to 3.22 Å) and 3 Ta (2 at 2.78 and 1 at 3.17 Å)"}, "lowest_mixture_of_other_formulas": [{"formula": "TaW5", "space_group": "Cmmm", "share_of_atoms": 0.8, "formation_energy_eV_per_atom": -0.076, "structure_is_from": "Alexandria"}, {"formula": "TaW2", "space_group": "I4/mmm", "share_of_atoms": 0.2, "formation_energy_eV_per_atom": -0.119, "structure_is_from": "OQMD"}], "energy_above_that_mixture_meV_per_atom": 3}, "measured": ["Measured on Ta0.20W0.80 (alloy, A2 (bcc), Im-3m): Sommerfeld coefficient 0.88 mJ/(K²·mol of atoms) (low-temperature calorimetry)."], "structure": {"cell": {"a": 7.138, "c": 3.188}, "sites": [["Ta", "2a", 0, 0, 0], ["W", "8h", 0.197, 0.3988, 0]], "relaxed_in": "r²SCAN", "before_relaxation": {"source": "a calculated one from the Alexandria database", "space_group": "I4/m", "cell": {"a": 7.169, "c": 3.21}, "sites": [["Ta", "2a", 0, 0, 0], ["W", "8h", 0.1972, 0.3989, 0]]}}, "notes_on_the_results": {"notes": ["The relaxed crystal is itself among the listed phases, one from Alexandria.", "No lower state came from starting with parallel spins."]}, "run_times": {"relaxation_and_ground_state": ["The learned potential PET-MAD, first guess at the structure, which DFT may not use (5 atoms): 15 s on 4 vCPUs (AMD EPYC).", "r²SCAN single point, 5 runs (5 atoms): from 4 s (375 k-points, light settings) to 18 s (375 k-points, spin-polarised, light settings) on 4 vCPUs (AMD EPYC), summing to 48 s.", "r²SCAN relaxation (5 atoms, 648 k-points, 6 steps): 35 s on 4 vCPUs (AMD EPYC).", "r²SCAN relaxation (5 atoms, 1,029 k-points, 4 steps): 13 s on 16 vCPUs (AMD EPYC).", "r²SCAN single point with band energies (5 atoms, 648 k-points, bands at 409 k-points): 19 s on 4 vCPUs (AMD EPYC).", "r²SCAN single point with density of states (5 atoms, 324 k-points, 2,592-point k-mesh for the density of states): 13 s on 4 vCPUs (AMD EPYC).", "r²SCAN+SOC single point with density of states (5 atoms, 324 k-points, 2,592-point k-mesh for the density of states): 31 s on 16 vCPUs (AMD EPYC).", "Together these used 20 vCPU-minutes."]}}